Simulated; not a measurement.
{"material": "BiScO₃/LaAl₀.₂₅Sc₀.₇₅O₃ on K₀.₅Na₀.₅TaO₃(001)", "family": "junctions of perovskite oxides", "design": {"substrate": "K0.5Na0.5TaO3", "face": "001", "first": "BiScO3", "second": "LaAl0.25Sc0.75O3"}, "junction": "BiScO₃/LaAl₀.₂₅Sc₀.₇₅O₃ on K₀.₅Na₀.₅TaO₃(001)", "structure": "perovskite", "substrate": "K₀.₅Na₀.₅TaO₃", "face": "(001)", "method": {"program": "dft", "version": "0.2.0 for most permittivities and relaxations of superlattices", "settings": "PAW at 520 eV. Each layer is relaxed in r²SCAN as a strained bulk crystal. Its band edges are those of a dielectric-dependent hybrid, which is PBE0 with its share of exact exchange set once to the inverse of the layer's electronic permittivity in r²SCAN. r²SCAN adds the shifts from a finer k-mesh and from spin–orbit coupling. The potentials at the atoms of an r²SCAN superlattice line up the two layers, whose middles are held while the interfaces relax, and the barriers are the mean of its two interfaces'."}, "check_against_measurements": {"summary": "The barrier for holes was compared with five measured junctions (Schafranek et al., 2011; Treske et al., 2015; Baniecki et al., 2017; Kim et al., 2019; Hoffmann et al., 2026), which are too few for a verdict. Two of the five are photoemission values that their authors think 0.3 and 0.4 eV too small, and two more junctions were left out since laboratories disagree. Its mean error was 0.58 eV in a value, more than the measured values' mean size of 0.34 eV, and 0.43 eV in a change between two junctions, which beats predicting no change (0.73 eV) only through one of the five. Two barriers calculated as 1.1 eV were measured as 0.16 and 0.30 eV, and one calculated as −0.54 eV as 0.15 eV. HSE06, which hadn't been chosen beforehand, did better on the same five, with 0.37 eV in a value and 0.16 eV in a change. The barrier for electrons did worse than predicting no change, with a mean error of 1.2 eV on six junctions, whose values were derived from valence offsets and gaps, or from tunnelling fits that their authors call underestimates (Kim et al., 2017 and 2019; Cho et al., 2021). Alloys and the gaps are unchecked.", "properties": {"barrier for holes": {"bar": "missed, with too few cases, an error in a change of 0.43 eV, against a bar of 0.35 and 0.73 for predicting no change, and an error in a value of 0.58 eV, against a bar of 0.17", "least_change_taken_as_resolved": "0.75 eV"}}, "failed": {"barrier for electrons": "an error in a change of 0.83 eV, against a bar of 0.13 and 0.27 for predicting no change"}}, "warnings": "An alloy is one small ordered cell, the interfaces are undoped, and the atoms don't vibrate. Whether a layer could be grown, or would relax its strain, separate or take another structure, is untested. Each bulk layer keeps a centre of inversion, so a ferroelectric is calculated unpolarised. The superlattice's free planes can polarise. In five junctions with a titanate, barring their moves in the plane changed the r²SCAN line-up by up to 0.05 eV. Relaxed in the DFT code's r²SCAN, eleven alloys' lattice constants lay from 0.1% below to 0.8% above the interpolated ones, so an alloy's strains can be out by that much. Two B cations in equal amounts are in rock-salt order, whose gap may be far from a random alloy's. The layers share an AO plane at one interface and a BO₂ plane at the other, and the barriers are the mean of the two. Those planes leave no charge even where the cations' valences differ, so any electron gas is left out.", "definitions": "The barrier for electrons is the second layer's conduction edge less the first's, and that for holes is the first's valence edge less the second's. Of the four methods, the last is the result, and the only one that the check against measurements speaks of. The substrate only sets the lattice in the plane. Strain is positive under tension, against a lattice that in an alloy is interpolated linearly between calculated ones.", "barriers_from_the_first_layer_into_the_second_eV": {"r²SCAN": {"electrons": 0.735, "holes": 0.496}, "HSE06": {"electrons": 1.117, "holes": 0.762}, "dielectric-dependent hybrid": {"electrons": 1.247, "holes": 0.949}, "that hybrid with spin–orbit coupling": {"electrons": 1.772, "holes": 0.911}}, "calculated_alignment": "straddling (type I)", "layers": [{"material": "BiScO₃", "is_an_ordered_model_of_an_alloy": false, "strains_along_the_cell_vectors_in_the_plane_percent": [-2.28, -2.28], "principal_strains_in_the_plane_percent": [-2.28, -2.28], "strain_along_the_growth_percent": 2.02, "mean_bonds_A": {"Sc–O": 2.102}, "mean_B_O_B_angles_degrees": {"in the plane": 142.8, "across the plane": 145.6}, "electronic_permittivity_r2scan": 6.05, "share_of_exact_exchange": 0.165, "orbitals_of_the_edges_r2scan": {"valence": {"O 2p": 0.759, "Sc 3d": 0.027, "Bi 6s": 0.194, "Bi 6p": 0.011}, "conduction": {"O 2s": 0.128, "O 2p": 0.108, "Sc 3s": 0.006, "Sc 4s": 0.011, "Sc 3d": 0.247, "Bi 6p": 0.5}}, "gap_eV": {"r²SCAN": 3.338, "HSE06": 3.999, "dielectric-dependent hybrid": 4.098, "that hybrid with spin–orbit coupling": 3.61}, "structure_before_relaxing_A": {"symbols": ["O", "O", "O", "O", "O", "O", "O", "O", "O", "O", "O", "O", "Sc", "Sc", "Sc", "Sc", "Bi", "Bi", "Bi", "Bi"], "cell": [[5.567, 0.0, 0.0], [0.0, 5.567, 0.0], [0.0, 0.0, 8.169366]], "positions": [[1.252575, 1.530925, -0.204228], [4.036075, 1.252575, 0.204228], [1.530925, 4.314425, -0.204228], [4.314425, 4.036075, 0.204228], [0.278358, 0.0, 2.042342], [2.505142, 2.7835, 2.042342], [1.252575, 1.530925, 4.288912], [4.036075, 1.252575, 3.880455], [1.530925, 4.314425, 4.288912], [4.314425, 4.036075, 3.880455], [-0.278358, 0.0, 6.127025], [3.061858, 2.7835, 6.127025], [0.0, 0.0, 0.0], [2.7835, 2.7835, 0.0], [0.0, 0.0, 4.084683], [2.7835, 2.7835, 4.084683], [2.7835, 0.0, 2.042342], [0.0, 2.7835, 2.042342], [2.7835, 0.0, 6.127025], [0.0, 2.7835, 6.127025]]}, "structure_after_relaxing_A": {"symbols": ["O", "O", "O", "O", "O", "O", "O", "O", "O", "O", "O", "O", "Sc", "Sc", "Sc", "Sc", "Bi", "Bi", "Bi", "Bi"], "cell": [[5.567, 0.0, 0.0], [0.0, 5.567, 0.0], [0.0, 0.0, 8.219377]], "positions": [[1.044136, 1.721111, 7.760505], [3.827636, 1.062389, 0.458872], [1.739364, 4.504611, 7.760505], [4.522864, 3.845889, 0.458872], [0.616609, 0.154525, 2.054844], [2.166891, 2.938025, 2.054844], [1.044136, 1.721111, 4.568561], [3.827636, 1.062389, 3.650816], [1.739364, 4.504611, 4.568561], [4.522864, 3.845889, 3.650816], [4.950391, -0.154525, 6.164533], [3.400109, 2.628975, 6.164533], [0.0, -0.0, -0.0], [2.7835, 2.7835, -0.0], [-0.0, -0.0, 4.109689], [2.7835, 2.7835, 4.109689], [2.839298, -0.204155, 2.054844], [-0.055798, 2.579345, 2.054844], [2.727702, 0.204155, 6.164533], [0.055798, 2.987655, 6.164533]]}}, {"material": "LaAl₀.₂₅Sc₀.₇₅O₃", "is_an_ordered_model_of_an_alloy": true, "strains_along_the_cell_vectors_in_the_plane_percent": [-1.29, -1.29], "principal_strains_in_the_plane_percent": [-1.29, -1.29], "strain_along_the_growth_percent": 1.34, "mean_bonds_A": {"Al–O": 1.942, "Sc–O": 2.077}, "mean_B_O_B_angles_degrees": {"in the plane": 152.5, "across the plane": 154.1}, "electronic_permittivity_r2scan": 4.6, "share_of_exact_exchange": 0.217, "orbitals_of_the_edges_r2scan": {"valence": {"O 2p": 0.971, "La 5p": 0.009, "La 5d": 0.01, "La 4f": 0.005}, "conduction": {"O 2p": 0.038, "Sc 3d": 0.551, "La 5d": 0.153, "La 4f": 0.256}}, "gap_eV": {"r²SCAN": 4.569, "HSE06": 5.878, "dielectric-dependent hybrid": 6.293, "that hybrid with spin–orbit coupling": 6.293}, "structure_before_relaxing_A": {"symbols": ["O", "O", "O", "O", "O", "O", "O", "O", "O", "O", "O", "O", "Al", "Sc", "Sc", "Sc", "La", "La", "La", "La"], "cell": [[5.567, 0.0, 0.0], [0.0, 5.567, 0.0], [0.0, 0.0, 8.039598]], "positions": [[1.252575, 1.530925, -0.200969], [4.036075, 1.252575, 0.200969], [1.530925, 4.314425, -0.200969], [4.314425, 4.036075, 0.200969], [0.278379, 0.0, 2.009899], [2.505121, 2.7835, 2.009899], [1.252575, 1.530925, 4.220768], [4.036075, 1.252575, 3.81883], [1.530925, 4.314425, 4.220768], [4.314425, 4.036075, 3.81883], [-0.278379, 0.0, 6.029698], [3.061879, 2.7835, 6.029698], [0.0, 0.0, 0.0], [2.7835, 2.7835, 0.0], [0.0, 0.0, 4.019799], [2.7835, 2.7835, 4.019799], [2.7835, 0.0, 2.009899], [0.0, 2.7835, 2.009899], [2.7835, 0.0, 6.029698], [0.0, 2.7835, 6.029698]]}, "structure_after_relaxing_A": {"symbols": ["O", "O", "O", "O", "O", "O", "O", "O", "O", "O", "O", "O", "Al", "Sc", "Sc", "Sc", "La", "La", "La", "La"], "cell": [[5.567, 0.0, 0.0], [0.0, 5.567, 0.0], [0.028002, 0.018469, 8.083587]], "positions": [[1.203414, 1.506915, 7.752067], [4.095431, 1.182263, 0.334089], [1.499571, 4.403206, 7.749499], [4.391588, 4.078555, 0.33152], [0.4556, 0.098999, 1.927212], [2.333921, 2.895239, 2.008825], [1.104393, 1.70093, 4.409916], [3.891262, 1.096895, 3.659183], [1.70374, 4.488574, 4.424404], [4.490609, 3.884539, 3.673671], [5.139402, -0.08053, 6.156375], [3.261081, 2.69023, 6.074762], [-0.0, -0.0, 0.0], [2.7835, 2.7835, -0.0], [0.014001, 0.009235, 4.041794], [2.797501, 2.792735, 4.041794], [2.834383, -0.156276, 1.969109], [-0.031955, 2.607895, 1.965825], [2.760619, 0.174745, 6.114478], [0.059957, 2.977574, 6.117762]]}}], "superlattice": {"thicknesses_A": {"BiScO₃": 22.6, "LaAl₀.₂₅Sc₀.₇₅O₃": 26.3}, "atoms_held": [1, 3, 6, 8, 11, 14, 17, 20, 23, 26, 29, 31, 34, 36, 39, 42, 45, 48, 51, 53, 56, 59, 63, 66, 70, 73, 76, 79, 82, 85, 89, 92, 95, 98, 102, 105, 108, 111, 115, 118], "structure_before_relaxing_A": {"symbols": ["O", "O", "O", "O", "O", "O", "O", "O", "O", "O", "O", "O", "O", "O", "O", "O", "O", "O", "O", "O", "O", "O", "O", "O", "O", "O", "O", "O", "O", "O", "O", "O", "O", "Sc", "Sc", "Sc", "Sc", "Sc", "Sc", "Sc", "Sc", "Sc", "Sc", "Sc", "Bi", "Bi", "Bi", "Bi", "Bi", "Bi", "Bi", "Bi", "Bi", "Bi", "Bi", "O", "O", "O", "O", "O", "O", "O", "O", "O", "O", "O", "O", "O", "O", "O", "O", "O", "O", "O", "O", "O", "O", "O", "O", "O", "O", "O", "O", "O", "O", "O", "O", "O", "O", "O", "O", "O", "O", "O", "Al", "Al", "Al", "Sc", "Sc", "Sc", "Sc", "Sc", "Sc", "Sc", "Sc", "Sc", "Sc", "La", "La", "La", "La", "La", "La", "La", "La", "La", "La", "La", "La", "La"], "cell": [[5.567, 0.0, 0.0], [0.0, 5.567, 0.0], [0.091006, 0.060024, 48.874944]], "positions": [[1.135142, 1.781135, 48.416072], [1.044136, 1.721111, 7.760505], [1.044136, 1.721111, 15.979882], [3.827636, 1.062389, 8.678249], [3.827636, 1.062389, 16.897626], [1.830371, 4.564635, 48.416072], [1.739364, 4.504611, 7.760505], [1.739364, 4.504611, 15.979882], [4.522864, 3.845889, 8.678249], [4.522864, 3.845889, 16.897626], [0.616609, 0.154525, 2.054844], [0.616609, 0.154525, 10.274221], [0.616609, 0.154525, 18.493598], [2.166891, 2.938025, 2.054844], [2.166891, 2.938025, 10.274221], [2.166891, 2.938025, 18.493598], [1.044136, 1.721111, 4.568561], [1.044136, 1.721111, 12.787938], [1.044136, 1.721111, 21.007315], [3.827636, 1.062389, 3.650816], [3.827636, 1.062389, 11.870193], [3.827636, 1.062389, 20.08957], [1.739364, 4.504611, 4.568561], [1.739364, 4.504611, 12.787938], [1.739364, 4.504611, 21.007315], [4.522864, 3.845889, 3.650816], [4.522864, 3.845889, 11.870193], [4.522864, 3.845889, 20.08957], [4.950391, 5.412475, 6.164533], [4.950391, 5.412475, 14.38391], [3.400109, 2.628975, 6.164533], [3.400109, 2.628975, 14.38391], [3.400109, 2.628975, 22.603287], [0.0, 0.0, -0.0], [5.567, 5.567, 8.219377], [5.567, 5.567, 16.438754], [2.7835, 2.7835, 8.219377], [2.7835, 2.7835, 16.438754], [5.567, 5.567, 4.109689], [5.567, 5.567, 12.329066], [5.567, 5.567, 20.548443], [2.7835, 2.7835, 4.109689], [2.7835, 2.7835, 12.329066], [2.7835, 2.7835, 20.548443], [2.839298, 5.362845, 2.054844], [2.839298, 5.362845, 10.274221], [2.839298, 5.362845, 18.493598], [5.511202, 2.579345, 2.054844], [5.511202, 2.579345, 10.274221], [5.511202, 2.579345, 18.493598], [2.727702, 0.204155, 6.164533], [2.727702, 0.204155, 14.38391], [0.055798, 2.987655, 6.164533], [0.055798, 2.987655, 14.38391], [0.055798, 2.987655, 22.603287], [1.182413, 1.493063, 24.292663], [1.210415, 1.511532, 32.37625], [1.238417, 1.530001, 40.459837], [4.102432, 1.18688, 24.958272], [4.130434, 1.205349, 33.041859], [4.158436, 1.223818, 41.125446], [4.095431, 1.182263, 0.334089], [1.47857, 4.389354, 24.290095], [1.506572, 4.407823, 32.373682], [1.534574, 4.426292, 40.457269], [4.398588, 4.083172, 24.955703], [4.42659, 4.101641, 33.03929], [4.454592, 4.12011, 41.122877], [4.391588, 4.078555, 0.33152], [0.462601, 0.103616, 26.551395], [0.490603, 0.122085, 34.634982], [0.518605, 0.140554, 42.718569], [2.340922, 2.899856, 26.633008], [2.368923, 2.918325, 34.716595], [2.396926, 2.936794, 42.800182], [1.111394, 1.705547, 29.034099], [1.139395, 1.724016, 37.117686], [1.167397, 1.742485, 45.201273], [3.898263, 1.101512, 28.283366], [3.926265, 1.119981, 36.366953], [3.954267, 1.13845, 44.45054], [1.71074, 4.493191, 29.048587], [1.738742, 4.51166, 37.132174], [1.766745, 4.530129, 45.215761], [4.49761, 3.889156, 28.297854], [4.525612, 3.907625, 36.381441], [4.553614, 3.926094, 44.465028], [5.118401, 5.472618, 22.696971], [5.146402, 5.491087, 30.780558], [5.174404, 5.509556, 38.864145], [5.202406, 5.528025, 46.947732], [3.268081, 2.694847, 30.698945], [3.296084, 2.713316, 38.782532], [3.324086, 2.731785, 46.866119], [5.574, 5.571617, 24.624183], [5.602002, 5.590086, 32.70777], [5.630004, 5.608555, 40.791357], [2.790501, 2.788117, 24.624183], [2.818503, 2.806586, 32.70777], [2.846505, 2.825055, 40.791357], [2.7835, 2.7835, -0.0], [5.588002, 5.580852, 28.665977], [5.616004, 5.599321, 36.749564], [5.644006, 5.61779, 44.833151], [2.804501, 2.797352, 28.665977], [2.832504, 2.815821, 36.749564], [2.860506, 2.83429, 44.833151], [2.841384, 5.415341, 26.593292], [2.869386, 5.43381, 34.676879], [2.897388, 5.452279, 42.760466], [5.542046, 2.612512, 26.590008], [5.570048, 2.630981, 34.673595], [5.59805, 2.64945, 42.757182], [2.739618, 0.160893, 22.655074], [2.76762, 0.179362, 30.738661], [2.795621, 0.197831, 38.822248], [2.823624, 0.2163, 46.905835], [0.066958, 2.982191, 30.741945], [0.09496, 3.00066, 38.825532], [0.122962, 3.019129, 46.909119]]}, "structure_after_relaxing_A": {"symbols": ["O", "O", "O", "O", "O", "O", "O", "O", "O", "O", "O", "O", "O", "O", "O", "O", "O", "O", "O", "O", "O", "O", "O", "O", "O", "O", "O", "O", "O", "O", "O", "O", "O", "Sc", "Sc", "Sc", "Sc", "Sc", "Sc", "Sc", "Sc", "Sc", "Sc", "Sc", "Bi", "Bi", "Bi", "Bi", "Bi", "Bi", "Bi", "Bi", "Bi", "Bi", "Bi", "O", "O", "O", "O", "O", "O", "O", "O", "O", "O", "O", "O", "O", "O", "O", "O", "O", "O", "O", "O", "O", "O", "O", "O", "O", "O", "O", "O", "O", "O", "O", "O", "O", "O", "O", "O", "O", "O", "O", "Al", "Al", "Al", "Sc", "Sc", "Sc", "Sc", "Sc", "Sc", "Sc", "Sc", "Sc", "Sc", "La", "La", "La", "La", "La", "La", "La", "La", "La", "La", "La", "La", "La"], "cell": [[5.567, 0.0, 0.0], [0.0, 5.567, 0.0], [0.091006, 0.060024, 48.874944]], "positions": [[1.212802, 1.692192, 48.452183], [1.044136, 1.721111, 7.760505], [1.047186, 1.720715, 15.979032], [3.827636, 1.062389, 8.678249], [3.835372, 1.069552, 16.927119], [1.733214, 4.474399, 48.45202], [1.739364, 4.504611, 7.760505], [1.740636, 4.505846, 15.980119], [4.522864, 3.845889, 8.678249], [4.535528, 3.841093, 16.903984], [0.614711, 0.151198, 2.104548], [0.616609, 0.154525, 10.274221], [0.614903, 0.172588, 18.509189], [2.152527, 2.934233, 2.107723], [2.166891, 2.938025, 10.274221], [2.159335, 2.928418, 18.484247], [1.039456, 1.71975, 4.594767], [1.044136, 1.721111, 12.787938], [1.090538, 1.684127, 21.080357], [3.820582, 1.061127, 3.670641], [3.827636, 1.062389, 11.870193], [3.793202, 1.022401, 20.17597], [1.736678, 4.505616, 4.591243], [1.739364, 4.504611, 12.787938], [1.698569, 4.472217, 20.972679], [4.520232, 3.84361, 3.670916], [4.522864, 3.845889, 11.870193], [4.513815, 3.841276, 20.125149], [4.947902, 5.417012, 6.179373], [4.950391, 5.412475, 14.38391], [3.397864, 2.633694, 6.178951], [3.400109, 2.628975, 14.38391], [3.339357, 2.668283, 22.574107], [0.010131, -0.003465, 0.051653], [5.567, 5.567, 8.219377], [5.568837, 5.571172, 16.449725], [2.7835, 2.7835, 8.219377], [2.784558, 2.7846, 16.440148], [5.563368, 5.56636, 4.136288], [5.567, 5.567, 12.329066], [5.574997, 5.56602, 20.593678], [2.776608, 2.783239, 4.137355], [2.7835, 2.7835, 12.329066], [2.758447, 2.786733, 20.535307], [2.830762, 5.368491, 2.086526], [2.839298, 5.362845, 10.274221], [2.830219, 5.370469, 18.531457], [5.502128, 2.584251, 2.082084], [5.511202, 2.579345, 10.274221], [5.504071, 2.589863, 18.502475], [2.724081, 0.206318, 6.178389], [2.727702, 0.204155, 14.38391], [0.054146, 2.989336, 6.179719], [0.055798, 2.987655, 14.38391], [0.047811, 2.988182, 22.665025], [1.122358, 1.548486, 24.245326], [1.210415, 1.511532, 32.37625], [1.242158, 1.528782, 40.448198], [4.0544, 1.164312, 24.948536], [4.130434, 1.205349, 33.041859], [4.16085, 1.228747, 41.107956], [3.812618, 1.029389, 0.457737], [1.507824, 4.4368, 24.308064], [1.506572, 4.407823, 32.373682], [1.531243, 4.422937, 40.447462], [4.40412, 4.079272, 24.959159], [4.42659, 4.101641, 33.03929], [4.449563, 4.125444, 41.107016], [4.519915, 3.813111, 0.455385], [0.456832, 0.131583, 26.531274], [0.490603, 0.122085, 34.634982], [0.521241, 0.14147, 42.687088], [2.344539, 2.88423, 26.609369], [2.368923, 2.918325, 34.716595], [2.393381, 2.94107, 42.785878], [1.113072, 1.704966, 29.032495], [1.139395, 1.724016, 37.117686], [1.196307, 1.724337, 45.174674], [3.896664, 1.102045, 28.288505], [3.926265, 1.119981, 36.366953], [3.973849, 1.166653, 44.39714], [1.71003, 4.494522, 29.032267], [1.738742, 4.51166, 37.132174], [1.749021, 4.518392, 45.180143], [4.494905, 3.893309, 28.279488], [4.525612, 3.907625, 36.381441], [4.540392, 3.944048, 44.406606], [5.105616, 5.443596, 22.682533], [5.146162, 5.489253, 30.775518], [5.174404, 5.509556, 38.864145], [5.143927, 5.497119, 46.864461], [3.266472, 2.699944, 30.693574], [3.296084, 2.713316, 38.782532], [3.370234, 2.714321, 46.878582], [5.551286, 5.576189, 24.601568], [5.602002, 5.590086, 32.70777], [5.629147, 5.610557, 40.775587], [2.799588, 2.806112, 24.594308], [2.818503, 2.806586, 32.70777], [2.846958, 2.825954, 40.783584], [2.752624, 2.78015, 0.060128], [5.585205, 5.583755, 28.65921], [5.616004, 5.599321, 36.749564], [5.640546, 5.624334, 44.775914], [2.804389, 2.796364, 28.655236], [2.832504, 2.815821, 36.749564], [2.874542, 2.846794, 44.819224], [2.836805, 5.410328, 26.596968], [2.869386, 5.43381, 34.676879], [2.896693, 5.454873, 42.737102], [5.54015, 2.609977, 26.568931], [5.570048, 2.630981, 34.673595], [5.602366, 2.656212, 42.72754], [2.724885, 0.186284, 22.646792], [2.765636, 0.17975, 30.732855], [2.795621, 0.197831, 38.822248], [2.804923, 0.270855, 46.845699], [0.066331, 2.981223, 30.738926], [0.09496, 3.00066, 38.825532], [0.141816, 3.056351, 46.840757]]}}, "run_times": ["r²SCAN relaxation of a strained layer in the DFT code, 4 runs (20 atoms): 41 to 52 s each on 16 vCPUs (AMD EPYC).", "r²SCAN bands and permittivity of a strained layer in the DFT code, 2 runs (20 atoms): 120 to 296 s each on 16 vCPUs (Intel Xeon).", "r²SCAN, HSE06, dielectric-dependent hybrid and spin–orbit levels of a strained layer in the DFT code, 2 runs (20 atoms): 168 to 375 s each on 16 vCPUs (Intel Xeon).", "r²SCAN relaxation of the superlattice (120 atoms): 206 s on 16 vCPUs (AMD EPYC)."]}